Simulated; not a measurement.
{"formula": "WPd6Pt2", "space_group": "C2/m", "property": "plasma frequency and Fermi velocity", "method": {"name": "r²SCAN", "program": "The DFT code and BoltzTraP2 26.3.1", "known_error": "In our tests on 28 metals, its plasma frequencies missed the measured ones by 13% in the median and were mostly too high, most of all in the magnets Fe and FeSn, at 1.7 and 2.6 times the measured."}, "notes": ["BoltzTraP2 interpolated the bands from 3350 irreducible k-points. The sums over the Fermi surface are at 300 K, without spin–orbit coupling. The plasma frequency is Drude's, unscreened. All electrons are taken to have one mean free path λ, which isn't calculated. Correlations that make electrons heavier are left out."], "values": {"plasma_frequency_eV": 3.8, "rms_fermi_velocity_1e5_m_per_s": 3.48, "resistivity_times_mean_free_path_1e-16_ohm_m2": 13.2, "lowest_plasma_frequency_eV": 3.28, "highest_plasma_frequency_eV": 4.11, "resistivity_times_mean_free_path_along_best_axis_1e-16_ohm_m2": 11.5, "resistivity_times_mean_free_path_along_worst_axis_1e-16_ohm_m2": 18.5}, "structure": {"cell": {"a": 11.768, "b": 3.887, "c": 6.198, "beta": 108.29}, "sites": [["W", "2a", 0, 0, 0], ["Pd", "4i", 0.111, 0, 0.6735], ["Pd", "4i", 0.2201, 0, 0.3293], ["Pd", "4i", 0.3372, 0, 0.997], ["Pt", "4i", 0.4475, 0, 0.6771]], "relaxed_in": "r²SCAN", "starting_structure": "a calculated one from the Alexandria database"}, "ground_state": {"method": "r²SCAN", "program": "dft", "energy_above_hull_meV_per_atom": 0, "magnetic_order": "none"}, "notes_on_the_results": {"notes": ["The plasma frequency is 4.11 eV at 11° from a, 3.97 along b and 3.28 at 11° from the normal to the ab plane, with a root mean square of 3.80. On their own k-mesh, these sums have 0.68 states per eV and atom at the Fermi level.", "The resistivity times λ is 18.5 × 10⁻¹⁶ Ω m² at 8° from the normal to the ab plane and 11.5 across that direction, with a harmonic mean of 13.2."]}, "run_times": {"this_property": ["r²SCAN single point with band energies, 11 runs (9 atoms, 360 k-points): from 12 s (bands at 164 k-points) to 23 s (bands at 837 k-points) on 16 vCPUs (AMD EPYC), summing to 3.2 min.", "BoltzTraP2, band interpolation and Boltzmann transport, 3 runs (9 atoms): from 3 s (6 bands, 164 irreducible k-points) to 8 s (7 bands, 1,171 irreducible k-points) on 4 vCPUs (AMD EPYC), summing to 15 s.", "BoltzTraP2, band interpolation and Boltzmann transport (9 atoms, 7 bands, 3,350 irreducible k-points): 37 s on 32 vCPUs (AMD EPYC).", "Together these used 73 vCPU-minutes."]}}